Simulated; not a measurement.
{"material": "amorphous Sm₀.₆Ta₀.₄O₁.₉ on InP", "family": "amorphous insulators on silicon, germanium and other cubic channels", "design": {"channel": "InP", "host": "Sm", "guest": "Ta", "share": 0.4, "nitrogen": 0}, "what": "one periodic stack of amorphous Sm₀.₆Ta₀.₄O₁.₉ and InP(001), with two interfaces", "formula": "In48Sm28Ta18O99P40", "method": "A stack is periodic, with two abrupt interfaces on InP(001), and has no native oxide, interlayer, hydrogen or fixed charge. Both of the channel's faces end in In. The insulator has just enough extra anions to take the electrons of the faces' cut bonds. The insulator was melted and quenched between the faces by the learned potential PET-MAD, with every mass set to 25 u, under restraints that keep the channel whole, its back bonds free of anions, the anions apart and the film unpolarised. Then r²SCAN relaxed it for up to about eight steps at one k-point, with the channel's inner planes held, and lined up the two sides by the potentials at their atoms. The insulator's edges are medians over 6 cells of the glass alone, which PET-MAD quenched and r²SCAN relaxed. They are from PBE0 with 1/ε∞ of exact exchange, in one snapshot of PET-MAD's zero-point and 300 K vibrations. The channel's edges are HSE06's at r²SCAN's lattice, with the valence edge raised as spin–orbit coupling raises r²SCAN's. The code is our DFT code, but for the channel's lattice and spin–orbit shift and the glass's ε∞, which are VASP's.", "check_against_measurements": {"summary": "This method failed its check, against internal photoemission from one group on 12 channels and photoemission from seven groups on silicon. Between channels, a change in the insulator's conduction edge over the channel's valence edge was 0.68 eV off (root mean square), where 0.5 was allowed and predicting no change gives 0.70. A change of insulator was 0.69 eV off for electrons, against 0.64, and 0.87 for holes, against 0.92. Without silica, both were about twice as far off as predicting no change. Against internal photoemission, the conduction edges of insulators other than silica lay 0.5 eV too low on silicon, on average, and 0.5 eV too high on germanium. Barriers for holes were 0.7 eV too high on average, and Al₂O₃'s and HfO₂'s on silicon 0.9 to 2.3 eV too high. Nine of the alloy channels weren't compared, SiGe among them. The channel's gap, which the barrier for electrons subtracts, is unchecked, as are the density, the permittivity and the bonds.", "properties": {}}, "known_limit": "Where our DFT code holds a lanthanide's 4f shell in the core, it uses pslibrary's PAW files with an added f projector. That projector was set by agreement with VASP, so a repeat in VASP isn't wholly independent.", "caveats": ["The potential feels no long-range field, and it sets where the ions near the interface end up, and so the interface's dipole. Melting eight pairs again in r²SCAN moved their mean barriers by up to 0.7 eV, and the standard errors leave that out.", "A stack has a gap if r²SCAN gives it over 0.3 eV at its one k-point. The others are averaged in, and the mean is unsound if they are the majority.", "The learned potential treated Sm as Y. DFT has Sm with its 4f shell in the core, so the edges leave out any 4f levels.", "By our own rule, a cell is partly crystallised if its cations' strongest Bragg peak is over half a perfect crystal's. Glassy ones have 0.15 to 0.4 of it, and some lie between.", "The hybrid's gaps of these glasses can miss those of real films by about 2 eV either way. Silica's is 9.9 eV against a measured 8.9 (Afanas'ev and Stesmans, 2000)."], "this_stack": {"electron_barrier_ev": 2.057, "hole_barrier_ev": 2.442, "r2scan_gap_at_one_k_point_ev": 1.796}, "mean_of_all_stacks": {"electron_barrier_ev": 2.298, "hole_barrier_ev": 2.203, "percent_with_a_gap": 100.0}, "partly_crystallised": false, "strongest_bragg_peak_of_the_cations": 0.215, "mean_atom_of_the_channel_faces": {"bonds_to_insulator_anions": 2.312, "bonds_to_insulator_cations": 0.125, "bonds_along_the_face": 0.0, "share_with_under_four_bonds": 0.0}, "largest_force_left_ev_angstrom": 0.041, "quench_ps": 13.8, "structure_from_learned_potential": {"lattice_angstrom": [[11.81, 0.0, 0.0], [0.0, 11.81, 0.0], [0.0, 0.0, 31.878]], "sites_fractional": [["In", 0.0004, 0.027, 0.4544], ["In", 0.2475, 0.2439, 0.4696], ["In", 0.999, 0.4919, 0.4674], ["In", 0.2579, 0.7745, 0.4697], ["In", 0.4993, 0.0015, 0.473], ["In", 0.7479, 0.2992, 0.4696], ["In", 0.4881, 0.4949, 0.4698], ["In", 0.7781, 0.7877, 0.4673], ["P", 0.1282, 0.3727, 0.4197], ["P", 0.3793, 0.1257, 0.4211], ["P", 0.1286, 0.8852, 0.4173], ["P", 0.3716, 0.6343, 0.4209], ["P", 0.62, 0.3921, 0.4157], ["P", 0.86, 0.1509, 0.4187], ["P", 0.6277, 0.8834, 0.4195], ["P", 0.8856, 0.6363, 0.4215], ["In", 0.002, 0.2547, 0.3711], ["In", 0.257, 0.0059, 0.3711], ["In", 0.0059, 0.7541, 0.3714], ["In", 0.2508, 0.5036, 0.3728], ["In", 0.5013, 0.2519, 0.3722], ["In", 0.7506, 0.0061, 0.3717], ["In", 0.503, 0.7528, 0.3726], ["In", 0.7572, 0.511, 0.3721], ["P", 0.125, 0.125, 0.3242], ["P", 0.375, 0.375, 0.3242], ["P", 0.125, 0.625, 0.3242], ["P", 0.375, 0.875, 0.3242], ["P", 0.625, 0.125, 0.3242], ["P", 0.875, 0.375, 0.3242], ["P", 0.625, 0.625, 0.3242], ["P", 0.875, 0.875, 0.3242], ["In", 0.0, 0.0, 0.2778], ["In", 0.25, 0.25, 0.2778], ["In", 0.0, 0.5, 0.2778], ["In", 0.25, 0.75, 0.2778], ["In", 0.5, 0.0, 0.2778], ["In", 0.75, 0.25, 0.2778], ["In", 0.5, 0.5, 0.2778], ["In", 0.75, 0.75, 0.2778], ["P", 0.125, 0.375, 0.2315], ["P", 0.375, 0.125, 0.2315], ["P", 0.125, 0.875, 0.2315], ["P", 0.375, 0.625, 0.2315], ["P", 0.625, 0.375, 0.2315], ["P", 0.875, 0.125, 0.2315], ["P", 0.625, 0.875, 0.2315], ["P", 0.875, 0.625, 0.2315], ["In", 0.0, 0.25, 0.1852], ["In", 0.25, 0.0, 0.1852], ["In", 0.0, 0.75, 0.1852], ["In", 0.25, 0.5, 0.1852], ["In", 0.5, 0.25, 0.1852], ["In", 0.75, 0.0, 0.1852], ["In", 0.5, 0.75, 0.1852], ["In", 0.75, 0.5, 0.1852], ["P", 0.125, 0.125, 0.1389], ["P", 0.375, 0.375, 0.1389], ["P", 0.125, 0.625, 0.1389], ["P", 0.375, 0.875, 0.1389], ["P", 0.625, 0.125, 0.1389], ["P", 0.875, 0.375, 0.1389], ["P", 0.625, 0.625, 0.1389], ["P", 0.875, 0.875, 0.1389], ["In", 0.0039, 0.9958, 0.0934], ["In", 0.258, 0.246, 0.0903], ["In", 0.0104, 0.4872, 0.0936], ["In", 0.2617, 0.7403, 0.0916], ["In", 0.5013, 0.9999, 0.0894], ["In", 0.7505, 0.2503, 0.0917], ["In", 0.4944, 0.5016, 0.0892], ["In", 0.7455, 0.7553, 0.0939], ["P", 0.1345, 0.3705, 0.0419], ["P", 0.3788, 0.1232, 0.0393], ["P", 0.1308, 0.8664, 0.0482], ["P", 0.3879, 0.6347, 0.0377], ["P", 0.6151, 0.3631, 0.0424], ["P", 0.887, 0.1279, 0.0476], ["P", 0.628, 0.8718, 0.0429], ["P", 0.8753, 0.6187, 0.0555], ["In", 0.0421, 0.2084, 0.9994], ["In", 0.2634, 0.9721, 0.9978], ["In", 0.0093, 0.7243, 0.0105], ["In", 0.2438, 0.5168, 0.9965], ["In", 0.5175, 0.2275, 0.987], ["In", 0.7538, 0.0083, 0.0033], ["In", 0.5318, 0.765, 0.9794], ["In", 0.7363, 0.5118, 0.0108], ["O", 0.0094, 0.8906, 0.7986], ["O", 0.7959, 0.7415, 0.6479], ["O", 0.1403, 0.1821, 0.7219], ["O", 0.4893, 0.269, 0.9236], ["O", 0.3961, 0.3235, 0.5733], ["O", 0.665, 0.6377, 0.9749], ["O", 0.5816, 0.2464, 0.771], ["O", 0.2739, 0.2544, 0.891], ["O", 0.8669, 0.488, 0.965], ["O", 0.4005, 0.3478, 0.494], ["O", 0.3056, 0.4515, 0.9418], ["Ta", 0.5207, 0.2725, 0.5344], ["Ta", 0.5731, 0.0157, 0.6511], ["O", 0.6388, 0.6331, 0.5962], ["O", 0.0558, 0.767, 0.5942], ["Ta", 0.3006, 0.9265, 0.6853], ["O", 0.0677, 0.0512, 0.8724], ["Sm", 0.4405, 0.6999, 0.6348], ["O", 0.5602, 0.0126, 0.7756], ["Ta", 0.103, 0.1724, 0.5556], ["O", 0.211, 0.6601, 0.8848], ["O", 0.6275, 0.6869, 0.7685], ["O", 0.4072, 0.798, 0.7409], ["O", 0.0043, 0.2788, 0.9408], ["O", 0.9823, 0.4074, 0.7054], ["Ta", 0.8768, 0.376, 0.9228], ["O", 0.778, 0.4797, 0.8893], ["Sm", 0.9028, 0.5109, 0.8352], ["Ta", 0.813, 0.8968, 0.633], ["O", 0.4051, 0.5216, 0.6087], ["O", 0.7067, 0.1871, 0.8506], ["O", 0.4424, 0.8183, 0.5836], ["Sm", 0.0993, 0.2332, 0.8773], ["Sm", 0.3321, 0.8194, 0.9019], ["O", 0.9421, 0.7742, 0.9521], ["O", 0.7078, 0.7224, 0.8646], ["O", 0.0501, 0.5241, 0.7972], ["O", 0.4467, 0.1248, 0.5238], ["O", 0.6857, 0.8535, 0.935], ["O", 0.4152, 0.5953, 0.519], ["Ta", 0.4867, 0.6616, 0.7371], ["Sm", 0.9746, 0.9611, 0.7368], ["O", 0.1375, 0.2456, 0.8046], ["O", 0.7404, 0.9472, 0.8539], ["O", 0.926, 0.6186, 0.5386], ["O", 0.6347, 0.1066, 0.9729], ["O", 0.4128, 0.2996, 0.66], ["O", 0.2897, 0.9743, 0.8653], ["O", 0.8944, 0.1313, 0.7602], ["O", 0.1137, 0.123, 0.4916], ["Sm", 0.2426, 0.2253, 0.662], ["O", 0.5954, 0.2982, 0.5879], ["Sm", 0.0239, 0.913, 0.5501], ["Sm", 0.7521, 0.0293, 0.5404], ["O", 0.4909, 0.8207, 0.8406], ["O", 0.1807, 0.015, 0.789], ["O", 0.5047, 0.743, 0.9119], ["Sm", 0.7481, 0.7764, 0.7209], ["O", 0.1345, 0.779, 0.5189], ["O", 0.8565, 0.4164, 0.4981], ["Sm", 0.2182, 0.6, 0.8082], ["O", 0.9435, 0.7707, 0.7176], ["Ta", 0.6132, 0.8643, 0.8826], ["Sm", 0.4091, 0.1348, 0.8723], ["Ta", 0.7169, 0.5821, 0.6443], ["O", 0.1831, 0.3001, 0.5303], ["O", 0.1368, 0.5337, 0.5872], ["Ta", 0.084, 0.7, 0.9154], ["Sm", 0.4384, 0.3981, 0.7845], ["Sm", 0.0787, 0.7762, 0.6641], ["O", 0.3484, 0.0292, 0.7318], ["O", 0.4883, 0.0724, 0.6079], ["O", 0.1398, 0.5546, 0.505], ["O", 0.0238, 0.8308, 0.874], ["O", 0.8892, 0.9226, 0.4944], ["Sm", 0.3811, 0.9157, 0.7959], ["Sm", 0.0353, 0.4368, 0.6397], ["Ta", 0.1284, 0.9225, 0.8373], ["Sm", 0.6353, 0.3519, 0.8718], ["O", 0.3837, 0.8765, 0.9658], ["O", 0.6066, 0.4132, 0.5159], ["Sm", 0.0153, 0.9591, 0.9319], ["O", 0.9592, 0.623, 0.8881], ["O", 0.7056, 0.0158, 0.6104], ["Ta", 0.3735, 0.3964, 0.893], ["Sm", 0.5233, 0.7517, 0.5288], ["O", 0.6147, 0.9272, 0.5185], ["Sm", 0.3708, 0.986, 0.5673], ["O", 0.3839, 0.8768, 0.5004], ["O", 0.126, 0.0697, 0.9721], ["O", 0.5431, 0.0083, 0.8917], ["O", 0.1637, 0.836, 0.936], ["Ta", 0.4905, 0.1373, 0.7492], ["O", 0.1072, 0.2501, 0.6102], ["Sm", 0.5412, 0.6304, 0.8476], ["Ta", 0.0743, 0.6455, 0.5509], ["O", 0.5644, 0.4905, 0.7396], ["Ta", 0.4882, 0.3863, 0.6222], ["O", 0.2784, 0.0381, 0.6461], ["O", 0.2681, 0.4568, 0.7551], ["O", 0.3783, 0.1127, 0.804], ["O", 0.3582, 0.2503, 0.7458], ["Sm", 0.2923, 0.4638, 0.5467], ["O", 0.5578, 0.1234, 0.6939], ["O", 0.774, 0.5784, 0.7085], ["O", 0.9575, 0.1065, 0.5536], ["O", 0.4213, 0.6022, 0.7908], ["O", 0.7564, 0.2796, 0.9276], ["O", 0.6368, 0.4861, 0.8178], ["O", 0.1663, 0.6488, 0.7414], ["O", 0.1112, 0.6192, 0.9689], ["Ta", 0.232, 0.534, 0.7064], ["Sm", 0.7908, 0.6686, 0.9264], ["Ta", 0.2322, 0.159, 0.7701], ["O", 0.8344, 0.5081, 0.617], ["O", 0.202, 0.406, 0.6701], ["O", 0.1809, 0.0364, 0.5665], ["O", 0.4692, 0.9026, 0.6664], ["O", 0.2742, 0.7849, 0.6561], ["O", 0.6644, 0.189, 0.513], ["O", 0.7031, 0.9255, 0.6798], ["O", 0.9449, 0.9406, 0.659], ["O", 0.4647, 0.3051, 0.8453], ["Sm", 0.9735, 0.5889, 0.7358], ["O", 0.8316, 0.6412, 0.7882], ["Sm", 0.7328, 0.0802, 0.7955], ["O", 0.0843, 0.5916, 0.6733], ["Ta", 0.7081, 0.5251, 0.7642], ["O", 0.3072, 0.4644, 0.8457], ["Sm", 0.982, 0.2932, 0.7565], ["O", 0.6116, 0.4607, 0.6518], ["O", 0.8556, 0.0283, 0.949], ["Sm", 0.851, 0.8115, 0.8233], ["O", 0.8278, 0.4181, 0.775], ["O", 0.7993, 0.9067, 0.7682], ["O", 0.1495, 0.9143, 0.7061], ["O", 0.6877, 0.6752, 0.5063], ["Sm", 0.7165, 0.0944, 0.9104], ["O", 0.58, 0.6889, 0.6855], ["O", 0.3774, 0.5935, 0.6948], ["O", 0.9593, 0.3575, 0.8687], ["O", 0.2306, 0.8012, 0.8221], ["O", 0.8524, 0.8902, 0.5758], ["Sm", 0.7541, 0.5336, 0.5416], ["O", 0.5083, 0.4907, 0.8918]]}, "structure_after_r2scan": {"lattice_angstrom": [[11.81, 0.0, 0.0], [0.0, 11.81, 0.0], [0.0, 0.0, 31.878]], "sites_fractional": [["In", 0.9944, 0.0194, 0.4515], ["In", 0.2416, 0.2349, 0.4662], ["In", 0.9944, 0.4846, 0.4654], ["In", 0.254, 0.7689, 0.4669], ["In", 0.495, 0.9946, 0.47], ["In", 0.7447, 0.2924, 0.4647], ["In", 0.484, 0.4881, 0.4662], ["In", 0.7753, 0.7793, 0.465], ["P", 0.1259, 0.3692, 0.418], ["P", 0.377, 0.121, 0.419], ["P", 0.1256, 0.8804, 0.4157], ["P", 0.3689, 0.6314, 0.4191], ["P", 0.6176, 0.3898, 0.4125], ["P", 0.8574, 0.1461, 0.4163], ["P", 0.6263, 0.8783, 0.4178], ["P", 0.8846, 0.6312, 0.4202], ["In", 0.0004, 0.2519, 0.3701], ["In", 0.2539, 0.0027, 0.3703], ["In", 0.0032, 0.7507, 0.3705], ["In", 0.2487, 0.5011, 0.372], ["In", 0.4987, 0.2486, 0.3711], ["In", 0.7479, 0.0018, 0.3707], ["In", 0.501, 0.7501, 0.3717], ["In", 0.7566, 0.5095, 0.3711], ["P", 0.125, 0.125, 0.3242], ["P", 0.375, 0.375, 0.3242], ["P", 0.125, 0.625, 0.3242], ["P", 0.375, 0.875, 0.3242], ["P", 0.625, 0.125, 0.3242], ["P", 0.875, 0.375, 0.3242], ["P", 0.625, 0.625, 0.3242], ["P", 0.875, 0.875, 0.3242], ["In", 0.0, 0.0, 0.2778], ["In", 0.25, 0.25, 0.2778], ["In", 0.0, 0.5, 0.2778], ["In", 0.25, 0.75, 0.2778], ["In", 0.5, 0.0, 0.2778], ["In", 0.75, 0.25, 0.2778], ["In", 0.5, 0.5, 0.2778], ["In", 0.75, 0.75, 0.2778], ["P", 0.125, 0.375, 0.2315], ["P", 0.375, 0.125, 0.2315], ["P", 0.125, 0.875, 0.2315], ["P", 0.375, 0.625, 0.2315], ["P", 0.625, 0.375, 0.2315], ["P", 0.875, 0.125, 0.2315], ["P", 0.625, 0.875, 0.2315], ["P", 0.875, 0.625, 0.2315], ["In", 0.0, 0.25, 0.1852], ["In", 0.25, 0.0, 0.1852], ["In", 0.0, 0.75, 0.1852], ["In", 0.25, 0.5, 0.1852], ["In", 0.5, 0.25, 0.1852], ["In", 0.75, 0.0, 0.1852], ["In", 0.5, 0.75, 0.1852], ["In", 0.75, 0.5, 0.1852], ["P", 0.125, 0.125, 0.1389], ["P", 0.375, 0.375, 0.1389], ["P", 0.125, 0.625, 0.1389], ["P", 0.375, 0.875, 0.1389], ["P", 0.625, 0.125, 0.1389], ["P", 0.875, 0.375, 0.1389], ["P", 0.625, 0.625, 0.1389], ["P", 0.875, 0.875, 0.1389], ["In", 0.0032, 0.9962, 0.0941], ["In", 0.2572, 0.2455, 0.0916], ["In", 0.0107, 0.4865, 0.0945], ["In", 0.2598, 0.7412, 0.0918], ["In", 0.5009, 0.9993, 0.0904], ["In", 0.7498, 0.2509, 0.093], ["In", 0.4925, 0.5029, 0.0898], ["In", 0.7448, 0.7555, 0.0951], ["P", 0.1332, 0.3684, 0.0433], ["P", 0.375, 0.1207, 0.0411], ["P", 0.1261, 0.865, 0.0482], ["P", 0.3845, 0.6341, 0.0377], ["P", 0.6099, 0.359, 0.0447], ["P", 0.8874, 0.1309, 0.0492], ["P", 0.6234, 0.8674, 0.0446], ["P", 0.8737, 0.618, 0.0576], ["In", 0.0451, 0.2052, 0.0013], ["In", 0.2638, 0.9687, 0.9997], ["In", 0.0072, 0.7189, 0.0114], ["In", 0.2395, 0.5132, 0.9982], ["In", 0.5115, 0.2256, 0.9897], ["In", 0.7499, 0.0086, 0.0095], ["In", 0.5255, 0.7602, 0.9816], ["In", 0.7336, 0.5075, 0.0157], ["O", 0.0058, 0.8789, 0.7975], ["O", 0.7813, 0.733, 0.6462], ["O", 0.1257, 0.1651, 0.7215], ["O", 0.4833, 0.2662, 0.926], ["O", 0.3915, 0.3046, 0.5703], ["O", 0.6524, 0.628, 0.9799], ["O", 0.5696, 0.2321, 0.7709], ["O", 0.2667, 0.241, 0.896], ["O", 0.8647, 0.4805, 0.9699], ["O", 0.3967, 0.3379, 0.49], ["O", 0.2925, 0.4441, 0.9431], ["Ta", 0.5149, 0.265, 0.5297], ["Ta", 0.57, 0.009, 0.6498], ["O", 0.6224, 0.6273, 0.5959], ["O", 0.0473, 0.7535, 0.5906], ["Ta", 0.2982, 0.9095, 0.6829], ["O", 0.0538, 0.0431, 0.8708], ["Sm", 0.4332, 0.6808, 0.6314], ["O", 0.5489, 0.9977, 0.772], ["Ta", 0.0931, 0.1668, 0.5515], ["O", 0.2011, 0.646, 0.8863], ["O", 0.6045, 0.6739, 0.769], ["O", 0.39, 0.7844, 0.7356], ["O", 0.9978, 0.2722, 0.9433], ["O", 0.9765, 0.3962, 0.7027], ["Ta", 0.8682, 0.3683, 0.9279], ["O", 0.7645, 0.4755, 0.8973], ["Sm", 0.8684, 0.502, 0.8367], ["Ta", 0.8065, 0.8878, 0.6311], ["O", 0.3959, 0.5014, 0.606], ["O", 0.6905, 0.1792, 0.8542], ["O", 0.4323, 0.8096, 0.5816], ["Sm", 0.0893, 0.2282, 0.8779], ["Sm", 0.3245, 0.807, 0.9019], ["O", 0.9378, 0.765, 0.9531], ["O", 0.6996, 0.7133, 0.8652], ["O", 0.0244, 0.4938, 0.7959], ["O", 0.4444, 0.1169, 0.5197], ["O", 0.6765, 0.8443, 0.9374], ["O", 0.4109, 0.5843, 0.516], ["Ta", 0.4675, 0.6459, 0.7356], ["Sm", 0.9701, 0.9615, 0.7357], ["O", 0.1391, 0.2326, 0.8047], ["O", 0.7305, 0.9387, 0.8563], ["O", 0.9226, 0.6079, 0.5327], ["O", 0.6242, 0.0989, 0.9783], ["O", 0.41, 0.282, 0.6572], ["O", 0.2747, 0.9667, 0.8645], ["O", 0.8878, 0.1284, 0.7633], ["O", 0.1083, 0.1132, 0.4883], ["Sm", 0.2366, 0.2071, 0.6613], ["O", 0.5945, 0.2938, 0.583], ["Sm", 0.0177, 0.9046, 0.5471], ["Sm", 0.7465, 0.0285, 0.5379], ["O", 0.4824, 0.8153, 0.842], ["O", 0.1757, 0.9997, 0.7871], ["O", 0.5013, 0.7319, 0.9134], ["Sm", 0.7335, 0.7727, 0.7223], ["O", 0.1342, 0.7693, 0.5165], ["O", 0.8556, 0.4029, 0.4953], ["Sm", 0.194, 0.5838, 0.8096], ["O", 0.9301, 0.7664, 0.7157], ["Ta", 0.6051, 0.8532, 0.8846], ["Sm", 0.4022, 0.1226, 0.8727], ["Ta", 0.7038, 0.5742, 0.6433], ["O", 0.1741, 0.292, 0.5258], ["O", 0.1278, 0.524, 0.584], ["Ta", 0.0748, 0.6881, 0.9169], ["Sm", 0.4151, 0.38, 0.7841], ["Sm", 0.0691, 0.7658, 0.662], ["O", 0.3407, 0.0186, 0.7285], ["O", 0.4896, 0.0687, 0.6062], ["O", 0.137, 0.5475, 0.501], ["O", 0.0223, 0.8221, 0.8751], ["O", 0.8835, 0.9156, 0.4911], ["Sm", 0.3692, 0.9026, 0.7934], ["Sm", 0.0206, 0.4197, 0.6346], ["Ta", 0.1199, 0.9128, 0.8374], ["Sm", 0.6228, 0.3449, 0.8782], ["O", 0.3797, 0.8714, 0.9668], ["O", 0.6004, 0.4058, 0.5112], ["Sm", 0.0137, 0.954, 0.9343], ["O", 0.9507, 0.6179, 0.8862], ["O", 0.7026, 0.0089, 0.6093], ["Ta", 0.3566, 0.3861, 0.8943], ["Sm", 0.5193, 0.7439, 0.5258], ["O", 0.6083, 0.9217, 0.5156], ["Sm", 0.3636, 0.9807, 0.5662], ["O", 0.3784, 0.8713, 0.4966], ["O", 0.1305, 0.07, 0.9724], ["O", 0.5323, 0.9942, 0.8955], ["O", 0.1575, 0.8209, 0.9386], ["Ta", 0.4816, 0.1241, 0.7462], ["O", 0.0985, 0.2404, 0.6064], ["Sm", 0.531, 0.6234, 0.845], ["Ta", 0.0694, 0.6356, 0.5472], ["O", 0.548, 0.4761, 0.7411], ["Ta", 0.4824, 0.3688, 0.619], ["O", 0.2772, 0.0167, 0.6414], ["O", 0.2399, 0.4353, 0.754], ["O", 0.3707, 0.1053, 0.8015], ["O", 0.3463, 0.2341, 0.7403], ["Sm", 0.286, 0.4536, 0.544], ["O", 0.5543, 0.118, 0.6921], ["O", 0.757, 0.5685, 0.7061], ["O", 0.9464, 0.1056, 0.549], ["O", 0.3984, 0.5882, 0.7892], ["O", 0.7486, 0.2715, 0.9337], ["O", 0.6496, 0.4807, 0.8201], ["O", 0.1487, 0.6335, 0.7407], ["O", 0.1025, 0.6079, 0.9702], ["Ta", 0.213, 0.5165, 0.705], ["Sm", 0.7799, 0.662, 0.9304], ["Ta", 0.224, 0.1438, 0.7683], ["O", 0.8206, 0.5011, 0.6149], ["O", 0.1934, 0.3922, 0.6669], ["O", 0.1698, 0.0323, 0.5641], ["O", 0.4682, 0.894, 0.6644], ["O", 0.268, 0.7698, 0.6542], ["O", 0.6566, 0.1846, 0.5067], ["O", 0.7014, 0.9237, 0.679], ["O", 0.9412, 0.9335, 0.6544], ["O", 0.4508, 0.2974, 0.8469], ["Sm", 0.9558, 0.5758, 0.7339], ["O", 0.8139, 0.6368, 0.7844], ["Sm", 0.7215, 0.0792, 0.796], ["O", 0.0755, 0.5772, 0.6706], ["Ta", 0.6937, 0.5145, 0.7622], ["O", 0.2794, 0.4408, 0.8468], ["Sm", 0.9806, 0.2941, 0.7592], ["O", 0.6006, 0.4506, 0.6495], ["O", 0.8503, 0.0174, 0.9549], ["Sm", 0.8464, 0.8041, 0.8254], ["O", 0.8128, 0.4093, 0.7691], ["O", 0.7923, 0.9039, 0.7698], ["O", 0.1478, 0.9048, 0.7039], ["O", 0.6874, 0.6662, 0.5035], ["Sm", 0.7078, 0.0816, 0.9151], ["O", 0.5644, 0.6729, 0.6857], ["O", 0.3606, 0.5725, 0.695], ["O", 0.937, 0.3484, 0.8714], ["O", 0.2207, 0.7889, 0.8234], ["O", 0.8421, 0.8777, 0.5738], ["Sm", 0.7473, 0.5191, 0.5403], ["O", 0.4857, 0.486, 0.89]]}, "definitions": "The barrier for holes is the channel's valence edge less the insulator's, and that for electrons is the insulator's conduction edge less the channel's. By our own rule, the glass's valence edge passes over one filled level for every 20 anions, which in oxides usually puts it 0.2 to 0.7 eV under the highest, and with nitrogen can put it further. Its conduction edge passes over up to as many empty levels that are spread over fewer than ten atoms.", "run_times": ["r²SCAN and HSE06 on the channel's crystal in our DFT code (8 atoms): 28 s on 16 vCPUs (AMD EPYC).", "melt, quench and vibrations of the glass with PET-MAD, 6 runs (93 atoms): 1,386 to 1,501 s each on 4 vCPUs (AMD EPYC).", "r²SCAN relaxation of the glass in our DFT code, 6 runs (93 atoms): 155 to 933 s each on 16 vCPUs (AMD EPYC, Intel Xeon).", "levels of the glass in our DFT code, once with HSE06 and twice with dielectric-dependent PBE0, 6 runs (93 atoms): 198 to 243 s each on 16 vCPUs (AMD EPYC).", "melt and quench of the insulator on the channel with PET-MAD, 10 runs (233 atoms): 555 to 1,414 s each on 16 vCPUs (AMD EPYC, Intel Xeon).", "r²SCAN relaxation of the stack in our DFT code, 10 runs (233 atoms): 257 to 367 s each on 16 vCPUs (AMD EPYC)."]}